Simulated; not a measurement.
{"formula": "Y3Al5O12", "space_group": "Ia-3d", "property": "a dopant's or impurity's charge states, levels and formation energy", "of": {"defect": "Be on Y's site"}, "series": ["Guests on Y's site in Y3Al5O12 (Ia-3d)", "Be on Y's site in different crystals"], "results": {"r²SCAN": {"method": {"name": "r²SCAN supercell at one k-point, searched from several starting structures in PBEsol, corrected for its size, and set against HSE06's band edges, with the energies of the states that are stable or nearly so from a larger supercell of 160 atoms", "program": "VASP 6.6.1 for the supercells and the alignment of the band edges, and our DFT code for the host's permittivities, gap in HSE06 and competing phases, with our own scripts for the search, the relaxations and the size correction", "known_error": "As it's run here, 23 levels of single acceptors were 0.20 eV from measured ones on average, or 48% of their mean depth, and mostly too deep. It gave no value for 1 more, which may be the harder ones. The tests of the method as it's run here weren't blind: the calculation, and our rules for which values count, were refined after results on those cases had been seen, though nothing was fitted to them. With earlier builds and no larger supercell, a blind test missed our pass mark on 15 acceptors, whose depths were 0.20 eV from measured ones on average (75% of the mean depth), and mostly too large. Localised holes have come out as much as 0.8 eV too deep, which for Zn in Ga₂O₃ was 108% of the measured depth. Formation energies were checked only for 8 interstitial 3d metals in Si, and were 0.43 eV (16%) from measured ones on average, and mostly too low.", "formation_energies": "They are VASP's, all lowered by 0.02 eV, which is our DFT code's difference from it on single points at a charge of −1, each with its own elements. That is because VASP's PAW files here are lighter."}, "values": {"host_band_gap_in_HSE06_eV": 6.25, "stable_charges": null, "transition_levels": [{"charges": "+1/0", "above_valence_band_eV": null, "below_conduction_band_eV": null}, {"charges": "0/-1", "rests_on": "the carrier's orbital in the distorted cell without it, which avoids self-interaction", "above_valence_band_eV": 2.0, "below_conduction_band_eV": 4.25, "kind": "hole localised at the defect"}], "formation_energy_with_fermi_level_at_valence_band_top_eV": {"+1": null, "0": 3.63, "-1": 5.63}, "formation_energy_with_fermi_level_in_mid_gap_eV": 2.5, "growth_for_these_energies": {"favours_the_defect": "most", "chemical_potentials_from_elements_at_0_K_eV": {"Be": -4.85, "Y": -8.32}, "in_equilibrium_with": ["O₂ gas at 1000 K and 1 bar", "solid BeO from the Materials Project", "solid BeAl₂O₄ from the Materials Project"]}, "unpaired_electrons": {"+1": 0, "0": 1, "-1": 0}, "capture_of_a_carrier": {"charge_before": 0, "captures": "electron", "zero_phonon_line_eV": 4.25, "relaxation_energy_eV": 1.27, "mean_phonon_energy_meV": 67, "huang_rhys_factor": 18.9, "classical_barrier_to_nonradiative_capture_eV": 1.75, "emission_peak_if_radiative_eV": 2.98, "emission_width_at_300_K_eV": 0.74}}, "bader_charges": {"method": "Bader's partition of r²SCAN's density in our DFT code, on VASP's structures and spins, in units of e. They are usually much smaller than formal charges.", "by_the_cell's_charge": {"+2": {"guest": 1.78, "atom_that_it_replaces": 2.25, "nearest_neighbours": [{"element": "O", "count": 4, "mean_charge": -1.39, "in_the_perfect_crystal": -1.64}]}, "−1": {"guest": 1.77, "atom_that_it_replaces": 2.25, "nearest_neighbours": [{"element": "O", "count": 3, "mean_charge": -1.72, "in_the_perfect_crystal": -1.64}]}}}, "second_code": {"method": "Our DFT code repeated the stable states in r²SCAN as single points on VASP's structures and spins, with its own PAW files and its own energies of the elements. It then searched each for a lower electronic state, with the spin free and the atoms held. The structures, the band edges, any change in a larger supercell and any hydrogen-like estimate are taken from the first calculation, so those aren't checked. For a localised carrier only the closed shell at its structure was repeated, since its energy is taken from that.", "levels_above_valence_band": {"(0/−1)": {"VASP_eV": 2.0, "dft_eV": 1.98, "difference_as_percent_of_the_gap": -0.3}}, "formation_energy_from_the_elements_in_mid_gap": {"VASP_eV": 6.0, "dft_eV": 5.98, "difference_as_percent": -0.4}, "search_by_charge": {"+2": "It found no state more than 0.05 eV lower.", "−1": "It found no state more than 0.05 eV lower."}}}, "HSE06": {"method": {"name": "HSE06 supercell at one k-point, with the atoms relaxed from where r²SCAN left them after a search in PBEsol, and from its own state with a further hole, and corrected for its size, with r²SCAN's changes of energy in a larger supercell of 160 atoms", "program": "Our DFT code, after the semilocal runs in VASP 6.6.1, with our own scripts for the search, the relaxations and the size correction", "known_error": "As it's run here, 22 levels of single acceptors were 0.12 eV from measured ones on average, or 29% of their mean depth. It gave no value for 2 more, which may be the harder ones. The tests of the method as it's run here weren't blind: the calculation, and our rules for which values count, were refined after results on those cases had been seen, though nothing was fitted to them. It usually binds a localised hole less deeply than the study in r²SCAN does."}, "values": {"host_band_gap_eV": 6.28, "stable_charges": null, "transition_levels": [{"charges": "+2/+1", "above_valence_band_eV": null, "below_conduction_band_eV": null}, {"charges": "+1/0", "above_valence_band_eV": null, "below_conduction_band_eV": null}, {"charges": "0/-1", "above_valence_band_eV": 1.31, "below_conduction_band_eV": 4.98}], "capture_of_a_carrier": {"charge_before": 0, "captures": "electron", "zero_phonon_line_eV": 4.98, "relaxation_energy_eV": 1.37, "mean_phonon_energy_meV": 67, "huang_rhys_factor": 20.4, "classical_barrier_to_nonradiative_capture_eV": 2.38, "emission_peak_if_radiative_eV": 3.61, "emission_width_at_300_K_eV": 0.77}}}, "DD-RSH-CAM": {"method": {"name": "DD-RSH-CAM supercell at one k-point, with the atoms relaxed from where r²SCAN left them after a search in PBEsol, and from its own state with a further hole, and corrected for its size, with r²SCAN's changes of energy in a larger supercell of 160 atoms", "program": "Our DFT code, after the semilocal runs in VASP 6.6.1, with our own scripts for the search, the relaxations and the size correction", "known_error": "As it's run here, 20 levels of single acceptors were 0.53 eV from measured ones on average, or 122% of their mean depth, and mostly too deep. We count that as a miss. It gave no value for 4 more, which may be the harder ones. The tests of the method as it's run here weren't blind: the calculation, and our rules for which values count, were refined after results on those cases had been seen, though nothing was fitted to them. Localised holes have come out over 1 eV too deep, which for Li in MgO is over 150% of the measured depth."}, "values": {"host_band_gap_eV": 8.08, "stable_charges": null, "transition_levels": [{"charges": "+1/0", "above_valence_band_eV": null, "below_conduction_band_eV": null}, {"charges": "0/-1", "above_valence_band_eV": 2.75, "below_conduction_band_eV": 5.33}], "capture_of_a_carrier": {"charge_before": 0, "captures": "electron", "zero_phonon_line_eV": 5.33, "relaxation_energy_eV": 1.62, "mean_phonon_energy_meV": 67, "huang_rhys_factor": 24.1, "classical_barrier_to_nonradiative_capture_eV": 2.13, "emission_peak_if_radiative_eV": 3.71, "emission_width_at_300_K_eV": 0.84}}}}, "agreement": "This defect has no settled list of stable charges in r²SCAN, HSE06 or DD-RSH-CAM, so the functionals aren't compared on those, or on whether it has donor or acceptor levels. The one level that can be compared is (0/−1): r²SCAN, HSE06 and DD-RSH-CAM put it 32%, 21% and 34% of the way up their gaps, and differ by 13% of the gap. Levels that aren't settled in r²SCAN, HSE06 and DD-RSH-CAM are left out of this comparison, and may differ more. These results aren't independent: the hybrids start from r²SCAN's structures and spins, from each other's, or from their own with a further hole, and try no other charge, and r²SCAN takes HSE06's band edges. At a charge of +1 their spins differ, with a net moment of 0 μB in r²SCAN, 2 μB in HSE06 and 2 μB in DD-RSH-CAM.", "formation_energy_from_the_elements_in_mid_gap": {"about": "The guest comes from its element at 0 K, and any atom that it replaces returns to its own, so no compound limits their chemical potentials. The Fermi level is in the middle of HSE06's gap, and each method has its own lowest charge there. The elements have r²SCAN's structures and magnetic orders in each method, but for weak moments and moves worth under 0.05 eV, and any change that r²SCAN found in a larger supercell is added in each, unless the notes on HSE06 say otherwise. Unless it's noted otherwise, the r²SCAN and rev-vdW-DF2 values are VASP's, shifted by our DFT code's difference from it on single points in r²SCAN. The HSE06 value comes from the same code and supercells as its levels, with no dispersion forces. The rev-vdW-DF2 value comes from single points in VASP on r²SCAN's structures and spins, at each charge within 0.5 eV of the lowest in r²SCAN. HSE06's and rev-vdW-DF2's formation energies haven't been checked against measurements. HSE06's value rests on elemental Y, and a hybrid is poorly suited to a metal with partly filled d bands.", "r²SCAN": {"program": "VASP, shifted towards our DFT code", "charge": -1, "energy_eV": 5.98}, "HSE06": {"program": "our DFT code", "charge": -1, "energy_eV": 5.8, "by_charge_with_fermi_level_at_valence_band_top_eV": {"0": 7.63, "−1": 8.94}}, "rev-vdW-DF2": {"program": "VASP, shifted towards our DFT code", "charge": -1, "energy_eV": 5.68}, "agreement": {"on_the_sign": "they agree", "spread_eV": 0.3, "spread_as_percent_of_the_mean_size": 5}}, "explaining_quantities": {"about": "These are for the first supercell, and the charges that came out stable, except those whose energy is only an estimate. Each functional relaxes from the last one's structure, and stops once it's predicted to gain under 8 meV more (16 in r²SCAN, after its first step), so distances may be a few hundredths of an Å off its own minimum, or still the last one's. One k-point can split bonds that should be equal, by as much as 6% for a soft centre in a narrow gap, and so a splitting of that size doesn't show a real distortion. A guest's move off its site may be false too. Orbitals are Kohn–Sham ones at the supercell's one k-point, which misses the band edges, and count from that functional's own valence-band top with no correction for the cell's charge, so they aren't transition levels. The nearest atoms needn't all be bonded.", "host_band_edges_on_r²SCAN's_structure_with_the_mean_potentials_aligned": {"r²SCAN": {"valence_band_top_eV": 0.0, "conduction_band_bottom_eV": 5.12}, "HSE06": {"valence_band_top_eV": -0.83, "conduction_band_bottom_eV": 5.42}}, "host_static_permittivity_in_r²SCAN_principal_values": [11.2, 11.2, 11.2], "r²SCAN": {"moments_and_shares": "within VASP's atomic spheres", "nearest_atoms_of_the_replaced_atom_Å": {"O": [2.31, 2.31, 2.31, 2.31, 2.44, 2.44, 2.44, 2.44]}, "by_charge": {"+2": {"is_settled": false, "nearest_atoms_Å": {"O": [1.71, 1.75, 1.76, 1.77, 2.59, 2.71, 2.83], "Al": [2.74]}, "guest_off_its_site_Å": 0.79, "largest_move_of_a_host_atom_Å": 1.62, "the_cell's_moment_μB": 1, "moment_on_the_guest_μB": -0.01, "highest_filled_orbital": {"eV": 0.25, "percent_on_the_guest": 0}, "lowest_empty_orbital": {"eV": 0.88, "percent_on_the_guest": 0}}, "0": {"is_settled": false, "nearest_atoms_Å": {"O": [1.59, 1.6, 1.61, 2.62, 2.81], "Al": [2.46, 2.65, 2.78]}, "guest_off_its_site_Å": 1.31, "largest_move_of_a_host_atom_Å": 0.36, "percent_of_the_trapped_carrier_on_the_guest": 0}, "-1": {"is_settled": false, "nearest_atoms_Å": {"O": [1.59, 1.62, 1.62, 2.69, 2.82], "Al": [2.48, 2.69, 2.81]}, "guest_off_its_site_Å": 1.26, "largest_move_of_a_host_atom_Å": 0.36, "the_cell's_moment_μB": 0, "highest_filled_orbital": {"eV": 0.61, "percent_on_the_guest": 0}, "lowest_empty_orbital": {"eV": 5.42, "percent_on_the_guest": 0}}}}, "HSE06": {"moments_and_shares": "Hirshfeld's and Voronoi's, in our DFT code", "nearest_atoms_of_the_replaced_atom_Å": {"O": [2.3, 2.3, 2.31, 2.31, 2.44, 2.44, 2.44, 2.44]}, "by_charge": {"+2": {"is_settled": false, "nearest_atoms_Å": {"O": [1.66, 1.73, 1.74, 1.84, 2.62, 2.72, 2.88], "Al": [2.71]}, "guest_off_its_site_Å": 0.86, "largest_move_of_a_host_atom_Å": 1.69, "the_cell's_moment_μB": 1, "moment_on_the_guest_μB": 0.01, "highest_filled_orbital": {"eV": 0.33, "percent_on_the_guest": 0}, "lowest_empty_orbital": {"eV": 2.57, "percent_on_the_guest": 1}}, "+1": {"is_settled": false, "nearest_atoms_Å": {"O": [1.57, 1.59, 1.6, 2.6, 2.82], "Al": [2.44, 2.63, 2.78]}, "guest_off_its_site_Å": 1.34, "largest_move_of_a_host_atom_Å": 0.35, "the_cell's_moment_μB": 2, "moment_on_the_guest_μB": 0.0, "highest_filled_orbital": {"eV": 0.1, "percent_on_the_guest": 0}, "lowest_empty_orbital": {"eV": 1.9, "percent_on_the_guest": 0}}, "0": {"is_settled": false, "nearest_atoms_Å": {"O": [1.57, 1.59, 1.6, 2.61, 2.84], "Al": [2.44, 2.64, 2.78]}, "guest_off_its_site_Å": 1.33, "largest_move_of_a_host_atom_Å": 0.37, "the_cell's_moment_μB": 1, "moment_on_the_guest_μB": 0.0, "highest_filled_orbital": {"eV": 0.44, "percent_on_the_guest": 0}, "lowest_empty_orbital": {"eV": 2.07, "percent_on_the_guest": 0}}, "-1": {"is_settled": false, "nearest_atoms_Å": {"O": [1.59, 1.61, 1.61, 2.68, 2.83], "Al": [2.47, 2.68, 2.81]}, "guest_off_its_site_Å": 1.28, "largest_move_of_a_host_atom_Å": 0.37, "the_cell's_moment_μB": 0, "highest_filled_orbital": {"eV": 0.53, "percent_on_the_guest": 0}, "lowest_empty_orbital": {"eV": 6.59, "percent_on_the_guest": 0}}}}, "DD-RSH-CAM": {"moments_and_shares": "Hirshfeld's and Voronoi's, in our DFT code", "nearest_atoms_of_the_replaced_atom_Å": {"O": [2.3, 2.3, 2.3, 2.3, 2.46, 2.46, 2.46, 2.46]}, "by_charge": {"+3": {"is_settled": false, "nearest_atoms_Å": {"O": [1.58, 1.73, 1.76, 1.95, 2.46, 2.77, 2.88], "Al": [2.67]}, "guest_off_its_site_Å": 0.97, "largest_move_of_a_host_atom_Å": 1.64, "the_cell's_moment_μB": 0, "highest_filled_orbital": {"eV": 0.22, "percent_on_the_guest": 0}, "lowest_empty_orbital": {"eV": 7.77, "percent_on_the_guest": 1}}, "+1": {"is_settled": false, "nearest_atoms_Å": {"O": [1.56, 1.58, 1.59, 2.56, 2.86], "Al": [2.41, 2.59, 2.79]}, "guest_off_its_site_Å": 1.39, "largest_move_of_a_host_atom_Å": 0.37, "the_cell's_moment_μB": 2, "moment_on_the_guest_μB": 0.0, "highest_filled_orbital": {"eV": 0.11, "percent_on_the_guest": 0}, "lowest_empty_orbital": {"eV": 4.58, "percent_on_the_guest": 0}}, "0": {"is_settled": false, "nearest_atoms_Å": {"O": [1.56, 1.58, 1.59, 2.57, 2.87], "Al": [2.42, 2.6, 2.78]}, "guest_off_its_site_Å": 1.39, "largest_move_of_a_host_atom_Å": 0.38, "the_cell's_moment_μB": 1, "moment_on_the_guest_μB": 0.0, "highest_filled_orbital": {"eV": 0.44, "percent_on_the_guest": 0}, "lowest_empty_orbital": {"eV": 4.92, "percent_on_the_guest": 1}}, "-1": {"is_settled": false, "nearest_atoms_Å": {"O": [1.57, 1.59, 1.59, 2.62, 2.87], "Al": [2.43, 2.63, 2.81]}, "guest_off_its_site_Å": 1.35, "largest_move_of_a_host_atom_Å": 0.39, "the_cell's_moment_μB": 0, "highest_filled_orbital": {"eV": 0.54, "percent_on_the_guest": 0}, "lowest_empty_orbital": {"eV": 8.4, "percent_on_the_guest": 0}}}}}, "structure": {"host": {"relaxed_in": "r²SCAN", "relaxed_by": "our DFT code", "cell": {"a": 12.01}, "sites": [["Y", "24c", 0.125, 0, 0.25], ["Al", "16a", 0, 0, 0], ["Al", "24d", 0.375, 0, 0.25], ["O", "96h", 0.0307, 0.0504, 0.649]], "starting_structure": "a measured one from the Crystallography Open Database"}, "defect_in_r²SCAN": {"supercell_vectors_Å": [[6.005, 6.005, -6.005], [6.005, 6.005, 6.005], [6.005, -6.005, -6.005]], "the_16_nearest_atoms_from_the_guest_by_charge_Å": {"+2, not settled": [["O", -0.27, 1.56, 0.65], ["O", 1.66, 0.43, -0.37], ["O", -1.54, -0.16, -0.83], ["O", 0.34, -1.7, 0.36], ["O", 0.3, -1.16, -2.29], ["O", 1.72, -1.95, 0.77], ["Al", 1.51, 2.27, 0.27], ["O", -1.85, -1.44, 1.58], ["O", 0.34, -0.4, 2.86], ["Al", -2.83, -0.76, 0.27], ["Y", -1.46, 2.31, -1.24], ["Al", 2.96, -0.63, 0.18], ["Al", -1.45, -0.78, -2.69], ["O", 0.9, 2.65, -1.51], ["Al", -1.47, 2.22, 1.78], ["Y", 1.48, 0.74, -2.75]], "0, not settled": [["O", 0.73, 0.27, -1.38], ["O", 0.08, -1.52, 0.5], ["O", -1.23, 1.04, -0.15], ["Al", -1.11, 0.71, -2.07], ["O", -1.68, -1.1, -1.68], ["Al", -1.13, -2.34, -0.54], ["Al", -2.48, 0.67, 1.07], ["O", -1.53, 0.02, 2.36], ["O", 2.29, -0.5, 1.61], ["Al", 1.98, -0.82, -2.03], ["Al", 1.94, -2.22, 1.0], ["O", 2.41, 1.99, 0.37], ["O", 2.55, -1.92, -0.79], ["O", -0.48, 2.48, -2.35], ["Y", -1.08, -2.2, 2.51], ["O", 0.17, 3.27, 1.37]], "-1, not settled": [["O", 0.67, 0.21, -1.43], ["O", 0.04, -1.54, 0.48], ["O", -1.26, 1.0, -0.17], ["Al", -1.15, 0.67, -2.09], ["Al", -1.16, -2.35, -0.56], ["O", -1.74, -1.14, -1.71], ["Al", -2.53, 0.63, 1.04], ["O", -1.58, -0.01, 2.33], ["O", 2.3, -0.59, 1.62], ["Al", 1.93, -0.86, -2.06], ["O", 2.3, 1.95, 0.3], ["Al", 1.92, -2.27, 0.99], ["O", 2.51, -1.96, -0.81], ["O", -0.52, 2.44, -2.35], ["Y", 1.89, 2.18, -1.94], ["Al", 3.3, 0.7, 0.98]]}}}, "notes": {"on all the methods": ["Charges from +3 to −1 were calculated, in a supercell of 80 atoms whose images lie 10.4 Å apart. There, at one mean-value k-point, away from Γ, VASP relaxed 97 defect structures with PBEsol, and then, with r²SCAN, the best at each charge that the defect held. A relaxation stops, often at its first step in the second functional, once it is predicted to gain under 4 meV more in the first or 8 meV in the second (16 after its first step), and that gain is counted. One that runs out of steps may have up to 50 meV left. The size correction (after Kumagai and Oba) uses a static permittivity of 11.2. Of the structures in PBEsol, 60 began from random distortions, at charges of +3, +2, +1, 0 and −1, and 13 of these came to no usable end. Where PBEsol left other forms near the best there, the lowest few were relaxed in r²SCAN too. Last, three in PBEsol began from the best structure of a nearby charge. That stage, with its finds carried to nearby charges, lowered the first supercell's own state by 0.37 eV at 0 and 0.37 eV at −1.", "Only the nearest neighbours are listed, so longer bonds may be left out.", "Every value leaves out spin–orbit coupling, which in r²SCAN hardly changes the host's gap.", "The host was relaxed with its symmetry kept. On a coarser k-mesh that both codes took, VASP's gap with the supercell's PAW files differs from our DFT code's in HSE06 by +0.012 eV (+0.2%).", "DD-RSH-CAM's share of exact exchange comes from the electronic permittivity in r²SCAN, and wasn't made self-consistent. Fitted to the screening in the random-phase approximation on r²SCAN's bands, its inverse range is 1.45 Å⁻¹.", "The search can still miss a lower structure. In 91 settled defects of a random sample, twelve further random starting structures at each charge that they held lowered the least energy at some Fermi level by over 0.1 eV in 11, in r²SCAN's first supercell. The median of those falls was 0.4 eV (17% of the gap), and the largest 1.9 eV. Counting unstable charges too, 27 of 424 states fell by over 0.1 eV. This record's values include no such further random structures.", "At a charge of 0 and −1, the stage with random starts replaced the search's earlier state, for a gain of under 0.5 eV. That earlier state didn't go on to any larger supercell or hybrid, where it could be the lower. ", "To scale any error here, 0.1 eV is 1.6% of this crystal's gap in HSE06. The tests and other runs of ours that the methods' notes cite mostly used earlier builds of the programs."], "on r²SCAN": ["Aligned by the mean electrostatic potential, HSE06's valence-band top lies 0.83 eV below r²SCAN's, and its conduction-band bottom 0.31 eV above r²SCAN's, whose gap is 5.12 eV with the supercell's settings. Unless it is said below, a deep level stays put while those edges move, so its depth changes by that edge's shift.", "With r²SCAN, VASP also relaxed the states that are stable or nearly so in a larger supercell, of 160 atoms whose images lie 12.0 Å apart, and corrected them likewise. That changed their energies by −0.08 eV at +2, +0.04 eV at +1, +0.01 eV at 0 with the hole trapped and 0.00 eV at −1. The results include those changes, while the structures and the relaxation that follows a capture are the first cell's. Any other charge takes the change of the nearest one that was repeated without a trapped carrier. Counting from the valence-band top, the first cell alone gave (+2/0) unsettled at 0.10 eV; (0/−1) at 2.02 eV.", "At the level (0/−1) the hole is localised on a single O (one with 2 Al and 1 Y neighbours). Its energy is taken from the orbital that it empties, in the distorted cell with that orbital filled, since r²SCAN would spread it out, and moves with the valence-band top from r²SCAN to HSE06.", "At a charge of −1, it has 3 O at 1.59 to 1.62 Å, where Y had 8 O at 2.31 to 2.44 Å (of which 5 O are now 2.82 to 3.78 Å away), and lies 1.3 Å off the site. At a charge of +2, with one unpaired electron and 69% of the atoms' spin on two O, it has 5 O at 1.71 to 2.59 Å, where Y had 8 O at 2.31 to 2.44 Å (of which 3 O are now 2.71 to 2.91 Å away), and lies 0.8 Å off the site, and one O atom has moved 1.6 Å towards the defect's site, and two O have formed a bond of 1.46 Å. At a charge of 0 the defect has the localised hole. 78% of its orbital is on one O. The O's 2 bonds to Al, of 1.74 to 1.87 Å, lengthen by between 0.07 and 0.11 Å, and its bond to Y, of 2.28 Å, lengthens by 0.22 Å.", "At a charge of +1 it or the atoms near it can rearrange, but the best such structure that was found misses being stable by 0.51 eV where it comes nearest: it has 5 O at 1.71 to 2.59 Å, where Y had 8 O at 2.31 to 2.44 Å (of which 3 O are now 2.86 to 3.13 Å away), and lies 0.7 Å off the site, and one O atom has moved 1.4 Å towards the defect's site, and two O have formed a bond of 1.55 Å.", "At a charge of 0 the defect can capture an electron from the conduction-band bottom, which frees 4.25 eV. The atoms then move, by 2.1 amu^½ Å in mass-weighted distance, and give 1.27 eV to phonons, so the emission peaks at 2.98 eV. Of that relaxation, 0.41 eV is the correction for the cell's size, mostly for the ions' polarisation beyond it. The motion and its forces are only those within the cell. By the forces that set off that motion, the phonons' mean energy is 67 meV, and so the Huang–Rhys factor is 19. That makes the band 0.69 eV wide at half its height in the cold, and 0.74 eV at 300 K. The two states' parabolas cross 1.8 eV up, which is the classical barrier to capture without light. Any error in HSE06's gap passes into these energies. Stiff modes rule the phonons' mean energy, so the Huang–Rhys factor is a lower bound. The electron is taken from its band's edge, though by this method it first traps itself in this crystal, by perhaps 0.25 eV, which would lower the zero-phonon line by as much. In our tests of an earlier version of this method in GaN, emission peaks were 0.15 to 0.9 eV too low, or 4 to 26% of its gap.", "The closed shell at a charge of +1 came out unstable beside a stable open one, from whose structure it may not have been started. So a lower form or spin of it may have been missed, and its energy and levels aren't settled. At a charge of +2, some of the holes are in a bond between the host's own O atoms. In r²SCAN the lowest such bond that we found in the perfect crystal, calculated likewise, has its own level (+2/0) 0.23 eV above the valence-band top. The defect's state in r²SCAN lies 0.17 eV higher than it would with such holes in such bonds far away, so they are taken as the host's, and that method counts no charge from +2 up. By this method a hole also traps itself in the perfect crystal, by 0.66 eV, so no more than the rest of its depth binds it to the defect. Whether a charge more positive than +1 is stable isn't known, since that turns on an energy that this method can't give.", "These numbers aren't settled, and are only for information. The charges that came out stable are +2, 0 and −1. With the Fermi level at the valence-band top, the formation energy came out at 3.33 eV at a charge of +2 and 3.99 eV at +1. Counted from the valence-band top, the runs put the level (+2/0) at 0.15 eV.", "O₂ is taken as no richer than at 1000 K and 1 bar, and all else is at 0 K. With the Fermi level less than 0.62 eV below the conduction-band bottom its energy is below zero, so it would form until it had pushed the Fermi level back.", "HSE06 often makes so wide a gap too narrow, by a few tenths of an eV or, in the widest, by over 2 eV, so levels may lie further from one edge or both than is given, and one just inside the true gap may be missed. The edges' error also passes into the formation energies of charged states, and of those with a shallow or localised carrier.", "The chemical potentials rest on energies at 0 K in r²SCAN, by our DFT code, of the elements, the host and any competing phases, each relaxed within its symmetry and searched for lower magnetic states in small cells. Those phases were picked from lists of known and predicted crystals by earlier calculations and learned potentials' estimates, so one may have been missed. Unmeasured cells that seem to be only the host with a little of the guest weren't counted.", "Between the charges +2 and −1 this Be's Bader charge changes by only 0.01 e, so the carriers that make that difference probably lie mostly on the host's atoms."], "on HSE06": ["Our DFT code then relaxed the perfect cell and seven of the defect's structures in HSE06, on the same lattice. The perfect cell's atoms moved by up to 0.01 Å, which gained 0.02 eV, and the defect's structures were given the same moves beforehand. The valence-band top and the gap of 6.28 eV are HSE06's by our DFT code for the crystal's own cell, whose atoms were relaxed likewise, but on a k-mesh and with its symmetry kept. That widened the gap by 0.03 eV.", "The study in r²SCAN has these doubts. The closed shell at a charge of +1 came out unstable beside a stable open one, from whose structure it may not have been started. So a lower form or spin of it may have been missed, and its energy and levels aren't settled. At a charge of +2, some of the holes are in a bond between the host's own O atoms. In r²SCAN the lowest such bond that we found in the perfect crystal, calculated likewise, has its own level (+2/0) 0.23 eV above the valence-band top. The defect's state in r²SCAN lies 0.17 eV higher than it would with such holes in such bonds far away, so they are taken as the host's, and that method counts no charge from +2 up. By this method a hole also traps itself in the perfect crystal, by 0.66 eV, so no more than the rest of its depth binds it to the defect. Whether a charge more positive than +1 is stable isn't known, since that turns on an energy that this method can't give. But for a further hole, the hybrid started only from its structures, so a level beside a charge of +1 isn't settled here either.", "At each structure's end our DFT code searched for a lower electronic state, with the net spin free. The atoms were held in that search, so it can miss a state that is lower only once they have moved. For the states that count it found none more than 0.03 eV lower.", "At a charge of +1 the defect was also relaxed from this hybrid's state at a charge of 0, with a further hole put on another O nearby, which gave the state that counts, whose gain on relaxing is from there. It takes the larger supercell's change at 0, whatever is said of its own charge.", "With r²SCAN, VASP also relaxed the states that are stable or nearly so in a larger supercell, of 160 atoms whose images lie 12.0 Å apart, and corrected them likewise. That changed their energies by −0.08 eV at +2, +0.04 eV at +1, +0.01 eV at 0 and 0.00 eV at −1. HSE06 wasn't run in that cell, and its energies at those charges are given the same changes. Any other charge takes the change of the nearest one that was repeated without a trapped carrier. Where its own hole is spread and not trapped, that state takes the change of the one without it.", "As the Fermi level rises through the gap, the defect's charge seems to go from +2 to +1, then 0, then −1. (+2/+1) isn't settled, and came out 0.11 eV above the valence-band top and 6.17 eV below the conduction-band bottom. (+1/0) isn't settled, and came out 0.87 eV above the valence-band top and 5.42 eV below the conduction-band bottom. (0/−1) lies 1.31 eV above the valence-band top and 4.98 eV below the conduction-band bottom.", "Counting from the valence-band top, the study from r²SCAN's energies, in HSE06's gap of 6.25 eV on r²SCAN's structure, has (+2/0) unsettled at 0.15 eV; (0/−1) at 2.00 eV. That study's energy at a charge of 0 isn't plain r²SCAN's, whose self-interaction tends to spread a carrier. The trapped hole's energy is taken from its orbital, as calculated in the same structure without that carrier. Not all of that study's levels are settled.", "At a charge of −1, it has 3 O at 1.59 to 1.61 Å, where Y had 8 O at 2.30 to 2.44 Å (of which 5 O are now 2.83 to 3.81 Å away), and lies 1.3 Å off the site. At a charge of 0, with one unpaired electron and 76% of the atoms' spin on one O, it has 3 O at 1.57 to 1.60 Å, where Y had 8 O at 2.30 to 2.44 Å (of which 5 O are now 2.84 to 3.86 Å away), and lies 1.3 Å off the site. At a charge of +1, with two unpaired electrons and 74% of the atoms' spin on two O, it has 3 O at 1.57 to 1.60 Å, where Y had 8 O at 2.30 to 2.44 Å (of which 5 O are now 2.82 to 3.95 Å away), and lies 1.3 Å off the site. At a charge of +2, with one unpaired electron and 86% of the atoms' spin on two O, it has 5 O at 1.66 to 2.62 Å, where Y had 8 O at 2.30 to 2.44 Å (of which 3 O are now 2.72 to 2.92 Å away), and lies 0.9 Å off the site, and one O atom has moved 1.7 Å towards the defect's site, and two O have formed a bond of 1.33 Å.", "At a charge of +3 it can rearrange, but the best such structure that was found misses being stable by 0.08 eV where it comes nearest: it has 5 O at 1.59 to 2.48 Å, where Y had 8 O at 2.30 to 2.44 Å (of which 3 O are now 2.75 to 2.85 Å away), and lies 0.9 Å off the site, and one O atom has moved 1.6 Å towards the defect's site, and two O have formed a bond of 1.43 Å.", "The defect's own relaxation in HSE06 gained 0.85 eV at +3, 0.23 eV at +2, 0.49 eV at +1, 0.32 eV at 0 and 0.02 eV at −1. With self-interaction taken out, the study in r²SCAN traps a hole 2.00 eV from the valence-band top, at a charge of 0. Methods can differ by half an eV or more on such a carrier, even on one structure.", "At a charge of 0 the defect can capture an electron from the conduction-band bottom, which frees 4.98 eV. The atoms then move, by 2.2 amu^½ Å in mass-weighted distance, and give 1.37 eV to phonons, so the emission peaks at 3.61 eV. Of that relaxation, 0.40 eV is the correction for the cell's size, mostly for the ions' polarisation beyond it. The motion and its forces are only those within the cell. By the forces that set off that motion, the phonons' mean energy is 67 meV, and so the Huang–Rhys factor is 20. That makes the band 0.71 eV wide at half its height in the cold, and 0.77 eV at 300 K. The two states' parabolas cross 2.4 eV up, which is the classical barrier to capture without light. Any error in HSE06's gap passes into these energies. Stiff modes rule the phonons' mean energy, so the Huang–Rhys factor is a lower bound. This hybrid's light, as it's calculated here, wasn't checked against measurement.", "That near the valence-band top, and at so high a charge, (+2/+1) may not lie in the gap at all, given the error of the correction for the cell's size.", "HSE06 often makes so wide a gap too narrow, by a few tenths of an eV or, in the widest, by over 2 eV, so levels may lie further from one edge or both than is given, and one just inside the true gap may be missed.", "The search can miss holes that are trapped on separate anions, and the hybrid was given a further start for them only where its notes say so, on one choice of atoms. So a state with several holes may lie lower than any here, by some tenths of an eV or more, which would move or add levels on the valence band's side.", "At a charge of +2, some of the holes are in a bond between the host's own O atoms. In HSE06 the lowest such bond that we found in the perfect crystal, calculated likewise, has its own level (+2/0) 0.34 eV above the valence-band top.", "A further hole began with its spin parallel to the others. "], "on DD-RSH-CAM": ["Our DFT code then relaxed the perfect cell and seven of the defect's structures in DD-RSH-CAM, on the same lattice. The perfect cell's atoms moved by up to 0.02 Å, which gained 0.08 eV, and the defect's structures were given the same moves beforehand. The valence-band top and the gap of 8.08 eV are DD-RSH-CAM's by our DFT code for the crystal's own cell, whose atoms were relaxed likewise, but on a k-mesh and with its symmetry kept. That widened the gap by 0.01 eV. DD-RSH-CAM's share of exact exchange falls from 100% at short range to 29% at long range, which is the inverse of the crystal's electronic permittivity, and is half way between at 0.3 Å.", "The study in r²SCAN has these doubts. The closed shell at a charge of +1 came out unstable beside a stable open one, from whose structure it may not have been started. So a lower form or spin of it may have been missed, and its energy and levels aren't settled. At a charge of +2, some of the holes are in a bond between the host's own O atoms. In r²SCAN the lowest such bond that we found in the perfect crystal, calculated likewise, has its own level (+2/0) 0.23 eV above the valence-band top. The defect's state in r²SCAN lies 0.17 eV higher than it would with such holes in such bonds far away, so they are taken as the host's, and that method counts no charge from +2 up. By this method a hole also traps itself in the perfect crystal, by 0.66 eV, so no more than the rest of its depth binds it to the defect. Whether a charge more positive than +1 is stable isn't known, since that turns on an energy that this method can't give. But for a further hole, the hybrid started only from its structures, so a level beside a charge of +1 isn't settled here either.", "At a charge of +3, some of the holes are in a bond between the host's own O atoms. In DD-RSH-CAM the lowest such bond that we found in the perfect crystal, calculated likewise, has its own level (+2/0) 1.56 eV above the valence-band top. The defect's state in DD-RSH-CAM lies 1.35 eV higher than it would with such holes in such bonds far away (by that bond's energy in the first supercell), so they are taken as the host's, and that method counts no charge from +3 up. Whether a charge more positive than +1 is stable isn't known.", "At each structure's end our DFT code searched for a lower electronic state, with the net spin free. The atoms were held in that search, so it can miss a state that is lower only once they have moved. For the states that count it found none more than 0.03 eV lower.", "At a charge of +1 the defect was also relaxed from this hybrid's state at a charge of 0, with a further hole put on another O nearby, which gave the state that counts, whose gain on relaxing is from there. It takes the larger supercell's change at 0, whatever is said of its own charge.", "With r²SCAN, VASP also relaxed the states that are stable or nearly so in a larger supercell, of 160 atoms whose images lie 12.0 Å apart, and corrected them likewise. That changed their energies by −0.08 eV at +2, +0.04 eV at +1, +0.01 eV at 0 and 0.00 eV at −1. DD-RSH-CAM wasn't run in that cell, and its energies at those charges are given the same changes. Any other charge takes the change of the nearest one that was repeated without a trapped carrier. Where its own hole is spread and not trapped, that state takes the change of the one without it.", "As the Fermi level rises through the gap, the defect's charge seems to go from +3 to +1, then 0, then −1. (+3/+1) isn't settled, and came out 0.91 eV above the valence-band top and 7.17 eV below the conduction-band bottom. It takes more than one electron at once, but there the charge +2 lies 0.03 eV higher, so near that a negative U isn't shown. (+1/0) isn't settled, and came out 2.24 eV above the valence-band top and 5.84 eV below the conduction-band bottom. (0/−1) lies 2.75 eV above the valence-band top and 5.33 eV below the conduction-band bottom.", "Counting from the valence-band top, the study from r²SCAN's energies, in HSE06's gap of 6.3 eV, has (+2/0) unsettled at 0.15 eV; (0/−1) at 2.00 eV. That puts (0/−1) 4.25 eV below HSE06's conduction-band bottom. That study's energy at a charge of 0 isn't plain r²SCAN's, whose self-interaction tends to spread a carrier. The trapped hole's energy is taken from its orbital, as calculated in the same structure without that carrier. Not all of that study's levels are settled.", "At a charge of −1, it has 3 O at 1.58 Å, where Y had 8 O at 2.30 to 2.46 Å (of which 5 O are now 2.87 to 3.90 Å away), and lies 1.4 Å off the site. At a charge of 0, with one unpaired electron and 86% of the atoms' spin on one O, it has 3 O at 1.58 Å, where Y had 8 O at 2.30 to 2.46 Å (of which 5 O are now 2.87 to 3.93 Å away), and lies 1.4 Å off the site. At a charge of +1, with two unpaired electrons and 85% of the atoms' spin on two O, it has 3 O at 1.56 to 1.59 Å, where Y had 8 O at 2.30 to 2.46 Å (of which 5 O are now 2.86 to 3.98 Å away), and lies 1.4 Å off the site. At a charge of +3, it has 5 O at 1.58 to 2.46 Å, where Y had 8 O at 2.30 to 2.46 Å (of which 3 O are now 2.77 to 2.93 Å away), and lies 1.0 Å off the site, and one O atom has moved 1.6 Å towards the defect's site, and two O have formed a bond of 1.40 Å.", "The defect's own relaxation in DD-RSH-CAM gained 1.95 eV at +3, 0.63 eV at +2, 0.41 eV at +1, 0.10 eV at 0 and 0.09 eV at −1. With self-interaction taken out, the study in r²SCAN traps a hole 2.00 eV from the valence-band top, at a charge of 0. Methods can differ by half an eV or more on such a carrier, even on one structure.", "At a charge of 0 the defect can capture an electron from the conduction-band bottom, which frees 5.33 eV. The atoms then move, by 2.5 amu^½ Å in mass-weighted distance, and give 1.62 eV to phonons, so the emission peaks at 3.71 eV. Of that relaxation, 0.41 eV is the correction for the cell's size, mostly for the ions' polarisation beyond it. The motion and its forces are only those within the cell. By the forces that set off that motion, the phonons' mean energy is 67 meV, and so the Huang–Rhys factor is 24. That makes the band 0.78 eV wide at half its height in the cold, and 0.84 eV at 300 K. The two states' parabolas cross 2.1 eV up, which is the classical barrier to capture without light. Any error in DD-RSH-CAM's gap passes into these energies. Stiff modes rule the phonons' mean energy, so the Huang–Rhys factor is a lower bound. This hybrid's light, as it's calculated here, wasn't checked against measurement.", "In our tests on oxides of Zn, Cd or main-group metals, DD-RSH-CAM's gap was usually wider than the measured one, in nine of them by 0.7 eV on average. So this gap may be too wide, and levels may lie nearer one edge or both than is given.", "The search can miss holes that are trapped on separate anions, and the hybrid was given a further start for them only where its notes say so, on one choice of atoms. So a state with several holes may lie lower than any here, by some tenths of an eV or more, which would move or add levels on the valence band's side.", "A further hole began with its spin parallel to the others. ", "This Be has no valence electron left to give once the defect's charge is −1, so at +3 the further holes are on the host's atoms."]}, "run_times": ["HSE06 single point, with a search for lower states, in our DFT code, 2 runs (80 atoms): 145 to 205 s each on 8 vCPUs (AMD EPYC, Intel Xeon).", "HSE06 relaxation, with a search for lower states, in our DFT code, 9 runs (80 atoms): 130 to 1,785 s each on 8 vCPUs (AMD EPYC, Intel Xeon).", "HSE06 band edges of the host in our DFT code (80 atoms): 66 s on 16 vCPUs (AMD EPYC).", "HSE06 relaxation of the host's own cell in our DFT code (80 atoms): 94 s on 8 vCPUs (AMD EPYC).", "HSE06 band edges of the host in our DFT code (80 atoms): 434 s on 8 vCPUs (Intel Xeon).", "DD-RSH-CAM single point, with a search for lower states, in our DFT code, 2 runs (80 atoms): 324 to 325 s each on 8 vCPUs (AMD EPYC, Intel Xeon).", "DD-RSH-CAM relaxation, with a search for lower states, in our DFT code, 8 runs (80 atoms): 237 to 4,360 s each on 8 vCPUs (AMD EPYC, Intel Xeon).", "DD-RSH-CAM band edges of the host in our DFT code (80 atoms): 80 s on 16 vCPUs (AMD EPYC).", "DD-RSH-CAM relaxation of the host's own cell in our DFT code (80 atoms): 570 s on 8 vCPUs (Intel Xeon).", "DD-RSH-CAM band edges of the host in our DFT code (80 atoms): 540 s on 8 vCPUs (Intel Xeon).", "HSE06 single point of a reference in our DFT code, 2 runs (2 atoms): 10 to 32 s each on 8 vCPUs (AMD EPYC).", "r²SCAN single point, with a search for lower states, in our DFT code, 4 runs (80 atoms): 40 to 114 s each on 8 vCPUs (AMD EPYC, Intel Xeon).", "r²SCAN single point of a reference in our DFT code, 2 runs (2 atoms): 3 to 11 s each on 8 vCPUs (AMD EPYC, Intel Xeon)."]}